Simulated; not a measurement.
{"formula": "LaMgPd", "space_group": "Pmma", "property": "orbital make-up of the electronic states", "method": {"name": "r²SCAN, with Löwdin's projections of the states", "program": "our DFT code", "known_error": "In our tests on 61 crystals, our DFT code and VASP agreed within 0.05 eV on a centre and 1 point on a share nine times in ten, but another choice of orbitals often changes a share by 10 to 60% of itself, and typically moves a centre by 0.1 eV, or by 0.3 for an early metal's d and 0.7 for a metal's p."}, "notes": ["Our DFT code projects the states on free atoms' orbitals, made orthogonal by Löwdin's method, and our own script averages over energy, so counts and shares are approximate.", "A shell's centre is the mean energy of the middle 80% of its filled states, over all its element's atoms, and its marks are the means around their 10% and 90% points. Its count includes its share of the bonds, so a formally empty shell has one too.", "Energies are from the Fermi level, and states are counted down to −12 eV, or −17 for La 5d. A shell may have gaps between its marks, so its centre is a mean and needn't be a level. Weight in a distant band can pull a mark far out, and the centre too.", "Densities of states are of both spins, and are converged to about 5%, except beside narrow peaks and in dips. Those at the Fermi level are averaged over about 0.1 eV, so beside a steep edge they take in its tail.", "The rest of the states lies in shells that aren't named, such as most elements' outer s, or in no orbital, as between the atoms. Most metals' empty p shells aren't projected on, so their neighbours' counts and shares take in part of that weight.", "The d shell of La is wide enough to take in part of the neighbours' states, so its weight in the filled states and at the Fermi level can be too high.", "The f shell of La is empty in the free atom, so its count is mixed in from other states, and its weight in the filled states and at the Fermi level depends much on the projection."], "values": {"filled_shells": {"La 5d": {"electrons_per_atom": 2.4, "centre_eV": -1.89, "lower_mark_eV": -4.0, "upper_mark_eV": -0.2}, "La 4f": {"electrons_per_atom": 0.2, "centre_eV": -1.81, "lower_mark_eV": -3.8, "upper_mark_eV": -0.1}, "Pd 4d": {"electrons_per_atom": 9.4, "centre_eV": -3.35, "lower_mark_eV": -4.1, "upper_mark_eV": -2.6}}, "states_at_the_fermi_level_per_eV_per_atom": 0.66, "mean_states_per_eV_per_atom_in_ranges_from_the_fermi_level": {"−1.5 to 0 eV": 0.51, "−0.3 to 0 eV": 0.67, "0 to 0.3 eV": 0.69, "0 to 1.5 eV": 0.82}, "shares_at_the_fermi_level_percent": {"La 5d": 57, "La 4f": 6, "Pd 4d": 5, "the rest": 32}, "states_at_the_fermi_level_per_eV_per_atom_of_its_element": {"La 5d": 1.13, "La 4f": 0.12, "Pd 4d": 0.1}}, "structure": {"cell": {"a": 13.866, "b": 4.078, "c": 7.787}, "sites": [["La", "2e", 0.25, 0, 0.1285], ["La", "4i", 0.0403, 0, 0.7623], ["Mg", "2f", 0.25, 0.5, 0.775], ["Mg", "4j", 0.1326, 0.5, 0.4288], ["Pd", "2e", 0.25, 0, 0.5441], ["Pd", "4j", 0.0993, 0.5, 0.0511]], "relaxed_in": "r²SCAN", "starting_structure": "a calculated one from the Alexandria database"}, "ground_state": {"method": "r²SCAN", "program": "our DFT code", "energy_above_hull_meV_per_atom": 23, "magnetic_order": "none"}, "notes_on_the_results": {"notes": ["Within 1.5 eV of the Fermi level the density of states, per eV and atom and averaged over about 0.1 eV, is highest (1.01) at +1.30 eV. Within 1.5 eV of the Fermi level it is lowest (0.34) at −0.90 eV.", "The remaining notes are on the crystal's structure and ground state.", "The crystal lies 23 meV per atom above another structure of this formula, one from the Materials Project in space group P-62m."]}, "run_times": {"this_property": ["Our DFT code, r²SCAN single point with density of states (18 atoms, 135 k-points, 720-point k-mesh for the density of states): 1.9 min on 16 vCPUs (Intel Xeon)."]}}